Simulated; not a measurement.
{"subject": "A step of wet etching: the Si–O bond of Si(OH)₂F–OSi(OH)₃, attacked in water by H₃PO₄, with 3 further water molecules", "context": "The cluster is a free molecule that stands for one site of SiO₂, with no lattice to hold it. The etchant is met in hot phosphoric acid. Clusters and etchants are crossed systematically, so this needn't be a workable etch, and one step's rate isn't a film's etch rate.", "cluster_smiles": "O[Si](O)(O)[O:2][Si:1](O)(O)F", "etchant_smiles": "[OH:3]P(O)(O)=O", "numbered_atoms": "1 is the centre, 2 leaves it, and 3 or an atom like it attacks. Protons on N, O, S and halogens are free to move, so the names are of the starting forms.", "total_charge": 0, "method": {"search": "A learned potential (OrbMol-v2), with a correction for the solvent that we fitted to DFT, searched at random for the complexes, intermediates and saddles, with protons passing directly or by way of the other molecules. It kept only paths on which the named etchant breaks the named bond, though a water may bind the centre too, and which leave the cluster's other bonds whole. So an attack by another of the molecules, on another bond or on a capping group may be faster. Most of that search ran on a quicker network that we taught to copy the potential, which then refined the lowest. All structures are closed shells, so no path by way of radicals, or of the solid's own electrons and holes, was searched.", "structures_and_vibrations": "B3LYP-D4 in PySCF, in a C-PCM continuum of water with SMD's radii (but at least 2 Å for metals), then converged the lowest candidates, followed each saddle downhill to both its ends by relaxations in short steps, and gave the vibrations, by differences of its forces. Its basis is def2-SVP on H to F, and def2-TZVP on heavier atoms without the main groups' f functions, with diffuse functions on N, chalcogens and halogens. Every structure, vibration and energy here is from DFT or beyond. ", "energies": "Final energies are single points by PySCF, in the def2-TZVPD basis with density fitting, in SMD's continuum of water at 25 °C, with SMD18's radii for Br and I and at least 2 Å for each metal. Elements past Kr have def2's scalar-relativistic core potentials, and there is no other relativity, no spin–orbit coupling and no counterpoise correction. The second continuum is C-PCM, with 1.2 times the van der Waals radii (1.32 Å for H, and at least 2.4 Å for metals) and no surface tensions. The values in a vacuum are on the same structures. There most ions with two or more negative charges don't bind their last electrons, which only the basis holds in. CCSD(T) is a composite estimate of its basis limit in a vacuum, with ωB97M-V's solvation energy added: Hartree–Fock in quadruple zeta, MP2's correlation extrapolated from triple and quadruple zeta (both by PySCF), and Psi4's DLPNO-CCSD(T) less its local MP2 in triple zeta, with its normal cut-offs, but for a tight one on pairs and looser ones on triples. The bases are jun-cc-pV(n+d)Z for H, B to F and Al to Cl, cc-pwCVnZ for the d block, and aug-cc-pwCVnZ less its highest diffuse shell for the heavier p block, with core potentials from Cu on. The d block's outer cores and the heavier p block's d shells are correlated, and other cores are frozen. On 14 small reactions of ours, the local approximation was 0.014 eV (0.6% of their mean size) from canonical CCSD(T) on average, and at most 0.04 eV (3%), and bound every complex a little too weakly.", "charges_and_bond_orders": "Charges, Wiberg's bond orders (both in intrinsic atomic orbitals) and frontier levels are ωB97M-V's in SMD. Atoms are numbered by their lines in that point's own structure, and angles are in degrees.", "free_energies": "A free energy adds to each method's energy the zero-point and thermal terms of a rigid rotor and harmonic oscillator, with Grimme's free-rotor entropy for soft modes, at 1 mol/L. Each state is the lowest arrangement that was found for it, with no symmetry number or entropy of conformers, so values are for one bond. Changes of conformer and of hydrogen bonds, the moves of protons away from an intermediate's centre or within the reactants' and products' complexes, and a metal's uptake of water are all taken to be fast.", "barriers_and_rates": "The barrier is the largest rise in free energy along the path, from the separate reactants, their complex, or any intermediate that is reached before that rise's top. B3LYP-D4, with estimated thermal terms, judges which minima off the path are so reached. But where such a minimum seemed deep enough to raise the barrier, and its way in lay within about 30 kJ/mol of that top, ωB97M-V at 25 °C settles it for all methods. Every method's barrier is along the path that is lowest by ωB97M-V, which needn't be its own lowest. Rates are Eyring's, with no tunnelling or recrossing. The continuum is that of pure water at 25 °C at every temperature, which is a rough stand-in for a hot or concentrated bath, and its own entropy is counted in the energy. Bringing molecules together costs a gas's entropy here, so a barrier from the separate reactants probably grows too fast with temperature, by roughly 15 kJ/mol in 100 K, and these rates give no reliable activation energy."}, "known_errors": "These calculations missed their check against measurements, in every method. On 31 measured rates of molecules in water, ωB97M-V's barriers are 13 kJ/mol (17%) off on average, which is over a hundredfold in rate. It orders 49 of 53 clearly different pairs of molecules' rates rightly, but its differences are about as far off as the measured ones are large. Against 19 etch rates of Si, Ge and their compounds, each taken as one site's barrier, it's 27 kJ/mol (30%) off, and orders only 16 of 21 clear pairs rightly, so it doesn't predict selectivities. Its 22 activation energies are 30 kJ/mol (51%) too low on average. No molecule tested an oxidation, fluoride's attack on Si, or any bond of Si or Ge but Si–O, and nothing tested HfO₂, ZrO₂, a low-k film or any III–V compound but AlN. For Si–O bonds, ωB97M-V's barriers are 13 kJ/mol (19%) too high on average for four methylsiloxanes with H₃O⁺ and OH⁻, but 30 (30%) too low against six etch rates of silica. In our own tests, three new searches in place of the one, with an earlier and less thorough way of following them up, moved 102 barriers by 4 kJ/mol (6%) on average, 13 of them by over 10, and by at most 26. Converging and vibrating the structures again in a triple-zeta basis on every atom moved 21 smaller cases' barriers by 1.2 kJ/mol (1.4%) on average, and by at most 4. The forces leave out the grid's response. Adding it, on a finer grid, moved 34 structures' free energies by 0.3 kJ/mol on average (0.4% of a typical barrier), and by at most 3.", "separate_reactants": {"about": "The zero of every level is the cluster alone at 1 mol/L, and the etchant together with its waters at 1 mol/L, each in the continuum.", "cluster": {"centre": "Si6", "centre's_charge": 2.04, "centre's_neighbours": [{"atoms": "Si6–O5", "group": "O(Si), which leaves", "length_ang": 1.609, "bond_order": 0.73, "charge": -1.03, "hydrogen_bonds_accepted": 0}, {"atoms": "Si6–O7", "group": "OH", "length_ang": 1.621, "bond_order": 0.78, "charge": -0.91, "hydrogen_bonds_accepted": 0, "angle_from_the_leaving_atom": 114}, {"atoms": "Si6–O8", "group": "OH", "length_ang": 1.618, "bond_order": 0.78, "charge": -0.91, "hydrogen_bonds_accepted": 0, "angle_from_the_leaving_atom": 109}, {"atoms": "Si6–F9", "group": "F", "length_ang": 1.608, "bond_order": 0.63, "charge": -0.58, "hydrogen_bonds_accepted": 0, "angle_from_the_leaving_atom": 106}], "highest_filled_eV": -11.588, "lowest_empty_eV": 0.46, "imaginary_modes_counted_as_real_per_cm": ["20i"]}, "etchant_with_its_waters": {"molecules": "H₃PO₄ + 3 H₂O", "highest_filled_eV": -11.023, "imaginary_modes_counted_as_real_per_cm": ["14i"]}}, "mechanism": "associative: the centre takes a new group, and the bond breaks afterwards", "lowest_path_found": [{"point": "the reactants' complex", "molecules": "Si₂H₅O₆F + H₃PO₄ + 3 H₂O", "free_energy_at_25_C_kJ_per_mol": {"ωB97M-V": 5.0, "PBE0-D3(BJ)": -6.6, "r²SCAN-D4": -7.7, "LC-ωPBE-D3(BJ)": 4.5, "ωB97M-V in C-PCM": -3.9}, "energy_without_thermal_terms_by_ωB97M-V_kJ_per_mol": -74.8, "centre": "Si6", "centre's_charge": 2.01, "centre's_neighbours": [{"atoms": "Si6–O5", "group": "O(Si), which leaves", "length_ang": 1.618, "bond_order": 0.72, "charge": -1.02, "hydrogen_bonds_accepted": 0}, {"atoms": "Si6–O7", "group": "OH", "length_ang": 1.624, "bond_order": 0.76, "charge": -0.91, "hydrogen_bonds_accepted": 1, "angle_from_the_leaving_atom": 111}, {"atoms": "Si6–O8", "group": "OH", "length_ang": 1.612, "bond_order": 0.81, "charge": -0.93, "hydrogen_bonds_accepted": 0, "angle_from_the_leaving_atom": 114}, {"atoms": "Si6–F9", "group": "F", "length_ang": 1.607, "bond_order": 0.63, "charge": -0.58, "hydrogen_bonds_accepted": 0, "angle_from_the_leaving_atom": 107}]}, {"point": "saddle 1", "what": "Between the two ends of its descents, Si6–O14 forms.", "unstable_mode_per_cm": "162i", "that_mode_mostly_changes": ["Si6–O14"], "free_energy_at_25_C_kJ_per_mol": {"ωB97M-V": 33.8, "PBE0-D3(BJ)": 31.0, "r²SCAN-D4": 26.9, "LC-ωPBE-D3(BJ)": 36.0, "ωB97M-V in C-PCM": 28.3}, "energy_without_thermal_terms_by_ωB97M-V_kJ_per_mol": -48.6, "centre": "Si6", "centre's_charge": 1.97, "centre's_neighbours": [{"atoms": "Si6–O5", "group": "O(Si), which leaves", "length_ang": 1.615, "bond_order": 0.74, "charge": -1.02, "hydrogen_bonds_accepted": 0}, {"atoms": "Si6–O7", "group": "OH", "length_ang": 1.645, "bond_order": 0.73, "charge": -0.87, "hydrogen_bonds_accepted": 1, "angle_from_the_leaving_atom": 118}, {"atoms": "Si6–O8", "group": "OH", "length_ang": 1.662, "bond_order": 0.69, "charge": -0.85, "hydrogen_bonds_accepted": 2, "angle_from_the_leaving_atom": 116}, {"atoms": "Si6–F9", "group": "F", "length_ang": 1.643, "bond_order": 0.58, "charge": -0.61, "hydrogen_bonds_accepted": 0, "angle_from_the_leaving_atom": 100}, {"atoms": "Si6–O14", "group": "O(P)", "length_ang": 2.293, "bond_order": 0.2, "charge": -1.0, "hydrogen_bonds_accepted": 1, "angle_from_the_leaving_atom": 82}]}, {"point": "intermediate 1", "what": "an adduct", "molecules": "Si₂H₈PO₁₀F + 3 H₂O", "free_energy_at_25_C_kJ_per_mol": {"ωB97M-V": 20.6, "PBE0-D3(BJ)": 16.4, "r²SCAN-D4": 10.5, "LC-ωPBE-D3(BJ)": 18.4, "ωB97M-V in C-PCM": 17.1}, "energy_without_thermal_terms_by_ωB97M-V_kJ_per_mol": -62.5, "centre": "Si6", "centre's_charge": 1.93, "centre's_neighbours": [{"atoms": "Si6–O5", "group": "O(Si), which leaves", "length_ang": 1.658, "bond_order": 0.67, "charge": -1.02, "hydrogen_bonds_accepted": 0}, {"atoms": "Si6–O7", "group": "OH", "length_ang": 1.674, "bond_order": 0.69, "charge": -0.87, "hydrogen_bonds_accepted": 1, "angle_from_the_leaving_atom": 120}, {"atoms": "Si6–O8", "group": "OH", "length_ang": 1.675, "bond_order": 0.69, "charge": -0.88, "hydrogen_bonds_accepted": 1, "angle_from_the_leaving_atom": 117}, {"atoms": "Si6–F9", "group": "F", "length_ang": 1.701, "bond_order": 0.51, "charge": -0.65, "hydrogen_bonds_accepted": 0, "angle_from_the_leaving_atom": 92}, {"atoms": "Si6–O14", "group": "O(P)", "length_ang": 1.844, "bond_order": 0.43, "charge": -0.97, "hydrogen_bonds_accepted": 0, "angle_from_the_leaving_atom": 89}]}, {"point": "saddle 2", "what": "Between the two ends of its descents, H29 moves from O16 to O5.", "unstable_mode_per_cm": "562i", "that_mode_mostly_changes": ["O5–H29", "O16–H29"], "free_energy_at_25_C_kJ_per_mol": {"ωB97M-V": 51.5, "PBE0-D3(BJ)": 47.8, "r²SCAN-D4": 40.4, "LC-ωPBE-D3(BJ)": 50.0, "ωB97M-V in C-PCM": 51.2}, "energy_without_thermal_terms_by_ωB97M-V_kJ_per_mol": -31.4, "centre": "Si6", "centre's_charge": 1.93, "centre's_neighbours": [{"atoms": "Si6–O5", "group": "O(Si), which leaves", "length_ang": 1.835, "bond_order": 0.44, "charge": -0.93, "hydrogen_bonds_accepted": 1}, {"atoms": "Si6–O7", "group": "OH", "length_ang": 1.657, "bond_order": 0.73, "charge": -0.91, "hydrogen_bonds_accepted": 0, "angle_from_the_leaving_atom": 88}, {"atoms": "Si6–O8", "group": "OH", "length_ang": 1.665, "bond_order": 0.71, "charge": -0.9, "hydrogen_bonds_accepted": 0, "angle_from_the_leaving_atom": 87}, {"atoms": "Si6–F9", "group": "F", "length_ang": 1.701, "bond_order": 0.52, "charge": -0.64, "hydrogen_bonds_accepted": 0, "angle_from_the_leaving_atom": 179}, {"atoms": "Si6–O14", "group": "O(P)", "length_ang": 1.7, "bond_order": 0.58, "charge": -0.97, "hydrogen_bonds_accepted": 0, "angle_from_the_leaving_atom": 91}], "other_changing_bonds": [{"atoms": "O5–H29", "length_ang": 1.217, "bond_order": 0.4}, {"atoms": "O16–H29", "length_ang": 1.202, "bond_order": 0.42}]}, {"point": "intermediate 2", "what": "an adduct", "molecules": "Si₂H₈PO₁₀F + 3 H₂O", "free_energy_at_25_C_kJ_per_mol": {"ωB97M-V": 47.2, "PBE0-D3(BJ)": 46.1, "r²SCAN-D4": 39.8, "LC-ωPBE-D3(BJ)": 47.8, "ωB97M-V in C-PCM": 40.8}, "energy_without_thermal_terms_by_ωB97M-V_kJ_per_mol": -38.6, "centre": "Si6", "centre's_charge": 1.94, "centre's_neighbours": [{"atoms": "Si6–O5", "group": "OH(Si), which leaves", "length_ang": 1.897, "bond_order": 0.38, "charge": -0.87, "hydrogen_bonds_accepted": 0}, {"atoms": "Si6–O7", "group": "OH", "length_ang": 1.651, "bond_order": 0.74, "charge": -0.91, "hydrogen_bonds_accepted": 0, "angle_from_the_leaving_atom": 86}, {"atoms": "Si6–O8", "group": "OH", "length_ang": 1.656, "bond_order": 0.72, "charge": -0.89, "hydrogen_bonds_accepted": 0, "angle_from_the_leaving_atom": 85}, {"atoms": "Si6–F9", "group": "F", "length_ang": 1.683, "bond_order": 0.53, "charge": -0.64, "hydrogen_bonds_accepted": 0, "angle_from_the_leaving_atom": 179}, {"atoms": "Si6–O14", "group": "O(P)", "length_ang": 1.688, "bond_order": 0.6, "charge": -0.97, "hydrogen_bonds_accepted": 0, "angle_from_the_leaving_atom": 90}]}, {"point": "saddle 3", "what": "Between the two ends of its descents, Si6–O5 breaks.", "unstable_mode_per_cm": "104i", "that_mode_mostly_changes": ["O5–Si6"], "free_energy_at_25_C_kJ_per_mol": {"ωB97M-V": 51.1, "PBE0-D3(BJ)": 52.1, "r²SCAN-D4": 46.5, "LC-ωPBE-D3(BJ)": 55.7, "ωB97M-V in C-PCM": 45.2}, "energy_without_thermal_terms_by_ωB97M-V_kJ_per_mol": -35.0, "centre": "Si6", "centre's_charge": 1.97, "centre's_neighbours": [{"atoms": "Si6–O5", "group": "OH(Si), which leaves", "length_ang": 2.288, "bond_order": 0.19, "charge": -0.88, "hydrogen_bonds_accepted": 0}, {"atoms": "Si6–O7", "group": "OH", "length_ang": 1.621, "bond_order": 0.8, "charge": -0.91, "hydrogen_bonds_accepted": 0, "angle_from_the_leaving_atom": 84}, {"atoms": "Si6–O8", "group": "OH", "length_ang": 1.639, "bond_order": 0.75, "charge": -0.89, "hydrogen_bonds_accepted": 0, "angle_from_the_leaving_atom": 79}, {"atoms": "Si6–F9", "group": "F", "length_ang": 1.637, "bond_order": 0.58, "charge": -0.61, "hydrogen_bonds_accepted": 0, "angle_from_the_leaving_atom": 178}, {"atoms": "Si6–O14", "group": "O(P)", "length_ang": 1.658, "bond_order": 0.63, "charge": -0.97, "hydrogen_bonds_accepted": 0, "angle_from_the_leaving_atom": 83}]}, {"point": "the products' complex", "molecules": "SiH₄PO₆F + SiH₄O₄ + 3 H₂O", "free_energy_at_25_C_kJ_per_mol": {"ωB97M-V": 31.7, "PBE0-D3(BJ)": 23.7, "r²SCAN-D4": 22.8, "LC-ωPBE-D3(BJ)": 33.0, "ωB97M-V in C-PCM": 31.2}, "energy_without_thermal_terms_by_ωB97M-V_kJ_per_mol": -41.8, "centre": "Si6", "centre's_charge": 2.02, "centre's_neighbours": [{"atoms": "Si6–O5", "group": "OH(Si), which leaves", "length_ang": 3.747, "bond_order": 0, "charge": -0.94, "hydrogen_bonds_accepted": 0}, {"atoms": "Si6–O7", "group": "OH", "length_ang": 1.599, "bond_order": 0.83, "charge": -0.93, "hydrogen_bonds_accepted": 0}, {"atoms": "Si6–O8", "group": "OH", "length_ang": 1.615, "bond_order": 0.78, "charge": -0.91, "hydrogen_bonds_accepted": 0}, {"atoms": "Si6–F9", "group": "F", "length_ang": 1.603, "bond_order": 0.63, "charge": -0.58, "hydrogen_bonds_accepted": 0}, {"atoms": "Si6–O14", "group": "O(P)", "length_ang": 1.645, "bond_order": 0.66, "charge": -0.98, "hydrogen_bonds_accepted": 0}]}], "barrier": {"at_25_C_kJ_per_mol": {"ωB97M-V": 51.5, "PBE0-D3(BJ)": 58.7, "r²SCAN-D4": 54.2, "LC-ωPBE-D3(BJ)": 55.7, "ωB97M-V in C-PCM": 55.1}, "range_over_the_methods_kJ_per_mol": 7.2, "that_range_as_percent_of_ωB97M-V's_barrier": 14, "by_ωB97M-V_it_runs": "from the separate reactants to saddle 2", "its_parts_by_ωB97M-V_kJ_per_mol": {"energy_in_a_vacuum": -104.3, "the_continuum": 72.8, "zero_point_energy": 12.5, "thermal_enthalpy": -9.9, "minus_T_times_entropy": 80.3}, "the_same_rise_by_the_structures'_B3LYP-D4_kJ_per_mol": 43.7}, "rates": [{"celsius": 25, "barrier_by_ωB97M-V_kJ_per_mol": 51.5, "log10_of_the_rate_per_second_with_1_mol_per_L_of_etchant": {"ωB97M-V": 3.8, "PBE0-D3(BJ)": 2.5, "r²SCAN-D4": 3.3, "LC-ωPBE-D3(BJ)": 3.0, "ωB97M-V in C-PCM": 3.1}, "log10_of_the_dilute_rate_constant_from_the_separate_reactants_by_ωB97M-V_L_per_mol_s": 3.8}, {"celsius": 80, "barrier_by_ωB97M-V_kJ_per_mol": 65.7, "log10_of_the_rate_per_second_with_1_mol_per_L_of_etchant": {"ωB97M-V": 3.2, "PBE0-D3(BJ)": 3.1, "r²SCAN-D4": 4.0, "LC-ωPBE-D3(BJ)": 2.6, "ωB97M-V in C-PCM": 3.2}}, {"celsius": 160, "barrier_by_ωB97M-V_kJ_per_mol": 86.2, "log10_of_the_rate_per_second_with_1_mol_per_L_of_etchant": {"ωB97M-V": 2.6, "PBE0-D3(BJ)": 2.6, "r²SCAN-D4": 3.3, "LC-ωPBE-D3(BJ)": 2.2, "ωB97M-V in C-PCM": 2.6}}], "another_path": {"mechanism": "associative: the centre takes a new group, and the bond breaks afterwards", "points": ["the reactants' complex", "saddle 1", "intermediate 1", {"point": "saddle 4", "what": "Between the two ends of its descents, Si6–O5 breaks and H23 moves from O10 to O5.", "unstable_mode_per_cm": "638i", "that_mode_mostly_changes": ["O10–H23", "O5–H23"], "free_energy_at_25_C_kJ_per_mol": {"ωB97M-V": 65.5, "PBE0-D3(BJ)": 53.7, "r²SCAN-D4": 49.1, "LC-ωPBE-D3(BJ)": 59.8, "ωB97M-V in C-PCM": 69.7}, "energy_without_thermal_terms_by_ωB97M-V_kJ_per_mol": -15.8, "centre": "Si6", "centre's_charge": 1.94, "centre's_neighbours": [{"atoms": "Si6–O5", "group": "OH(Si), which leaves", "length_ang": 1.897, "bond_order": 0.41, "charge": -0.92, "hydrogen_bonds_accepted": 0}, {"atoms": "Si6–O7", "group": "OH", "length_ang": 1.677, "bond_order": 0.68, "charge": -0.86, "hydrogen_bonds_accepted": 2, "angle_from_the_leaving_atom": 86}, {"atoms": "Si6–O8", "group": "OH", "length_ang": 1.653, "bond_order": 0.75, "charge": -0.9, "hydrogen_bonds_accepted": 0, "angle_from_the_leaving_atom": 90}, {"atoms": "Si6–F9", "group": "F", "length_ang": 1.677, "bond_order": 0.53, "charge": -0.64, "hydrogen_bonds_accepted": 0, "angle_from_the_leaving_atom": 179}, {"atoms": "Si6–O14", "group": "O(P)", "length_ang": 1.681, "bond_order": 0.63, "charge": -0.98, "hydrogen_bonds_accepted": 0, "angle_from_the_leaving_atom": 89}], "other_changing_bonds": [{"atoms": "O5–H23", "length_ang": 1.18, "bond_order": 0.43}, {"atoms": "O10–H23", "length_ang": 1.234, "bond_order": 0.39}]}, "the products' complex"], "barrier_at_25_C_kJ_per_mol": {"ωB97M-V": 65.5, "PBE0-D3(BJ)": 60.3, "r²SCAN-D4": 56.8, "LC-ωPBE-D3(BJ)": 59.8, "ωB97M-V in C-PCM": 73.7}}, "net_reaction": {"about": "That bond's reaction with the neutral reagent, between separate molecules in the continuum with no explicit water, each at 1 mol/L but for water, which is pure. Against eight measured equilibria, ωB97M-V's net reactions are 28 kJ/mol (109%) too favourable for the four in which HF replaces a borate's OH, and 6 (47%) off on average for the rest.", "smiles": "O=P(O)(O)O + O[Si](O)(O)O[Si](O)(O)F >> O=P(O)(O)O[Si](O)(O)F + O[Si](O)(O)O", "free_energy_at_25_C_kJ_per_mol": {"ωB97M-V": 15.3, "PBE0-D3(BJ)": 15.3, "r²SCAN-D4": 15.9, "LC-ωPBE-D3(BJ)": 15.0, "CCSD(T)": 15.6, "ωB97M-V in C-PCM": 17.3}, "energy_without_thermal_terms_by_ωB97M-V_kJ_per_mol": 14.6}, "starts_in_the_search": 11046, "series": ["Si–OSi(OH)₃, with OH or F on the centre, in which what changes is the number of F groups on the centre", "M(OH)₂F–OM(OH)₃, in which what changes is the element M", "Si(OH)₂F–OSi(OH)₃ with each etchant"], "structures_ang": {"the separate cluster": ["O -1.373 -2.008 1.056", "Si -1.193 -0.834 -0.059", "O -0.459 -1.336 -1.431", "O -2.723 -0.322 -0.278", "O -0.245 0.373 0.488", "Si 1.176 1.127 0.499", "O 1.483 1.993 -0.837", "O 2.341 0.025 0.709", "F 1.125 2.130 1.755", "H -0.593 -2.498 1.358", "H -0.848 -2.066 -1.935", "H -2.898 0.391 -0.910", "H 0.929 2.752 -1.075", "H 3.277 0.275 0.660"], "the reactants' complex": ["O -1.857 -1.944 1.572", "Si -1.600 -1.546 0.015", "O -0.015 -1.826 -0.304", "O -2.611 -2.379 -0.950", "O -1.944 0.020 -0.281", "Si -1.762 1.577 0.123", "O -0.684 2.306 -0.849", "O -1.381 1.803 1.673", "F -3.191 2.278 -0.105", "O 1.694 -1.711 1.665", "P 1.393 -0.476 2.588", "O 2.034 -0.827 3.986", "O 2.189 0.751 2.069", "O -0.072 -0.243 2.766", "O 1.951 1.483 -0.319", "O 1.245 -0.465 -2.164", "O -0.510 1.302 -3.337", "H -1.280 -1.455 2.205", "H 0.433 -1.353 -1.068", "H -2.549 -3.345 -0.989", "H 1.089 1.940 -0.426", "H -0.862 1.094 2.142", "H 1.061 -1.811 0.883", "H 3.004 -0.915 4.003", "H 2.072 1.030 1.062", "H -0.654 2.023 -1.802", "H 1.880 0.725 -0.944", "H 0.645 0.102 -2.706", "H 1.804 -0.951 -2.789", "H -1.340 0.928 -3.677", "H -0.183 1.884 -4.042"], "saddle 1": ["O -2.058 1.441 3.452", "Si -1.048 0.996 2.247", "O -0.225 2.345 1.872", "O -0.118 -0.230 2.806", "O -1.893 0.484 0.940", "Si -1.874 -0.303 -0.470", "O -1.938 -1.947 -0.448", "O -1.065 0.442 -1.716", "F -3.408 -0.001 -0.977", "O 1.400 -0.504 -2.085", "P 1.557 -1.014 -0.596", "O 2.829 -0.346 -0.008", "O 1.947 -2.520 -0.628", "O 0.287 -0.742 0.156", "O -0.123 -4.005 -0.512", "O 0.353 2.716 -0.749", "O 2.960 2.176 -0.234", "H -2.506 0.750 3.962", "H -0.014 2.523 0.921", "H 0.296 -0.712 2.061", "H -2.803 -2.319 -0.687", "H -1.622 0.727 -2.459", "H 0.503 -0.095 -2.206", "H 2.897 0.685 -0.107", "H 0.044 3.542 -1.151", "H -0.167 -4.497 0.323", "H -0.814 -3.302 -0.440", "H -0.118 1.993 -1.214", "H 1.144 -3.167 -0.585", "H 3.533 2.434 -0.973", "H 2.044 2.450 -0.495"], "intermediate 1": ["O 0.142 0.446 2.758", "Si -0.652 1.485 1.770", "O -1.474 2.511 2.743", "O 0.459 2.283 0.859", "O -1.790 0.786 0.852", "Si -1.902 -0.385 -0.316", "O -2.085 -1.986 0.135", "O -1.650 0.095 -1.901", "F -3.585 -0.183 -0.454", "O 1.676 -0.058 -1.916", "P 1.245 -1.036 -0.782", "O 2.343 -1.039 0.319", "O 1.240 -2.444 -1.415", "O -0.083 -0.648 -0.169", "O -0.406 -4.014 -0.375", "O 0.214 2.072 -1.855", "O 2.993 1.273 1.164", "H 0.743 -0.192 2.343", "H -0.981 3.041 3.386", "H 0.342 2.326 -0.122", "H -3.012 -2.266 0.188", "H -2.471 0.286 -2.380", "H 1.195 0.838 -1.942", "H 2.641 -0.109 0.665", "H 0.262 2.779 -2.517", "H -0.077 -4.404 0.450", "H -1.079 -3.332 -0.106", "H -0.606 1.552 -2.033", "H 0.597 -3.151 -0.974", "H 3.620 1.710 0.566", "H 2.141 1.763 1.060"], "saddle 2": ["O 0.239 2.722 0.210", "Si 0.892 1.558 1.143", "O 2.328 1.024 0.584", "O 1.078 2.236 2.614", "O -0.183 0.284 1.183", "Si 0.082 -1.375 1.921", "O -1.564 -1.504 2.047", "O 1.079 -0.630 3.027", "F 0.347 -2.904 2.618", "O 1.539 -0.516 -1.509", "P 0.795 -1.725 -1.049", "O -0.677 -1.794 -1.567", "O 1.460 -3.085 -1.514", "O 0.797 -1.931 0.483", "O 0.380 1.800 -2.370", "O -2.389 0.811 0.341", "O -1.882 0.420 -2.197", "H 0.259 2.548 -0.762", "H 2.259 0.451 -0.216", "H 1.222 1.582 3.320", "H -1.863 -2.353 2.404", "H 1.524 -1.232 3.641", "H 0.906 0.978 -2.217", "H -2.519 0.405 -2.928", "H 1.608 -3.156 -2.474", "H -1.149 1.045 -2.443", "H 0.789 2.260 -3.119", "H -2.316 0.732 -0.657", "H -1.303 0.542 0.782", "H -1.139 -0.931 -1.834", "H -2.597 1.741 0.537"], "intermediate 2": ["O 0.223 2.777 0.157", "Si 0.880 1.655 1.129", "O 2.320 1.100 0.619", "O 1.006 2.347 2.595", "O -0.183 0.349 1.163", "Si 0.096 -1.354 1.949", "O -1.550 -1.440 2.047", "O 1.071 -0.545 3.016", "F 0.355 -2.854 2.670", "O 1.576 -0.475 -1.464", "P 0.815 -1.677 -1.019", "O -0.656 -1.726 -1.533", "O 1.470 -3.043 -1.479", "O 0.811 -1.888 0.517", "O 0.451 1.838 -2.388", "O -2.484 0.852 0.317", "O -1.829 0.444 -2.283", "H 0.278 2.588 -0.813", "H 2.269 0.510 -0.172", "H 1.167 1.718 3.318", "H -1.886 -2.271 2.414", "H 1.546 -1.107 3.646", "H 0.969 1.015 -2.215", "H -2.395 0.386 -3.068", "H 1.618 -3.119 -2.438", "H -1.092 1.074 -2.494", "H 0.889 2.299 -3.120", "H -3.061 0.132 0.618", "H -1.163 0.541 0.820", "H -1.104 -0.864 -1.848", "H -2.406 0.739 -0.663"], "saddle 3": ["O 2.430 0.980 0.584", "Si 1.030 1.643 1.094", "O 1.219 2.234 2.603", "O 0.542 2.916 0.199", "O -0.115 0.455 1.018", "Si 0.074 -1.655 1.882", "O -1.545 -1.640 1.818", "O 0.923 -0.783 2.980", "F 0.260 -3.150 2.522", "O 1.585 -0.536 -1.524", "P 0.802 -1.725 -1.091", "O -0.685 -1.762 -1.521", "O 1.330 -3.086 -1.699", "O 0.876 -1.937 0.458", "O 0.359 1.802 -2.310", "O -2.667 0.530 0.484", "O -1.918 0.390 -2.127", "H 2.328 0.401 -0.208", "H 1.307 1.557 3.294", "H 0.453 2.711 -0.763", "H -2.047 -0.913 1.393", "H 1.375 -1.305 3.662", "H 0.892 0.982 -2.183", "H -2.453 0.330 -2.934", "H 2.263 -3.292 -1.507", "H -1.186 1.037 -2.312", "H 0.685 2.217 -3.123", "H -3.273 1.231 0.765", "H -1.064 0.693 0.825", "H -1.167 -0.890 -1.779", "H -2.614 0.562 -0.501"], "the products' complex": ["O 2.284 1.242 0.591", "Si 1.063 2.197 1.118", "O 1.716 3.294 2.146", "O 0.412 3.058 -0.108", "O -0.067 1.342 1.929", "Si -0.299 -2.392 1.709", "O -1.830 -1.957 1.549", "O 0.311 -1.940 3.135", "F -0.257 -3.990 1.588", "O 1.636 -0.530 -1.397", "P 0.841 -1.737 -1.054", "O -0.558 -1.858 -1.705", "O 1.489 -3.105 -1.497", "O 0.670 -1.817 0.511", "O 0.398 1.685 -2.455", "O -2.325 0.487 0.703", "O -1.854 0.324 -1.971", "H 2.082 0.572 -0.103", "H 1.749 3.081 3.090", "H 0.417 2.648 -1.008", "H -2.078 -1.033 1.251", "H 1.254 -2.047 3.334", "H 0.954 0.900 -2.238", "H -2.554 0.335 -2.643", "H 2.400 -3.258 -1.192", "H -1.143 0.947 -2.278", "H 0.721 2.032 -3.300", "H -3.163 0.919 0.932", "H -0.905 1.087 1.470", "H -1.107 -0.994 -1.826", "H -2.255 0.508 -0.283"], "saddle 4": ["O 0.232 1.543 2.924", "Si 0.684 0.155 2.200", "O 2.044 -0.405 2.913", "O -0.454 -0.988 2.365", "O 0.966 0.458 0.593", "Si 0.727 1.987 -0.504", "O -0.667 2.273 0.384", "O 2.227 2.529 -0.071", "F 0.481 3.339 -1.466", "O 1.282 -1.273 -1.035", "P 0.728 -0.534 -2.262", "O 1.896 -0.577 -3.334", "O -0.555 -1.045 -2.835", "O 0.580 0.972 -1.836", "O -2.295 -1.609 -1.044", "O -2.803 0.508 0.275", "O -0.500 -2.856 0.376", "H -0.313 2.117 2.353", "H 2.834 0.156 2.919", "H -0.484 -1.739 1.723", "H -1.106 3.109 0.161", "H 2.746 1.936 0.491", "H 1.187 -0.469 -0.103", "H 1.639 -0.305 -4.232", "H -1.665 -1.355 -1.816", "H -1.722 -2.192 -0.449", "H -2.494 -0.743 -0.508", "H -2.029 1.117 0.325", "H -2.999 0.270 1.195", "H -0.422 -3.817 0.479", "H 0.255 -2.560 -0.180"]}, "run_times": ["search by a learned potential (OrbMol-v2) plus a model of solvation (31 atoms): 1,076 s on 32 vCPUs (Intel Xeon).", "convergence of saddles, with the descents to their ends, by B3LYP-D4 in C-PCM water, in PySCF, 4 runs (31 atoms): 1,199 to 1,407 s each on 16 vCPUs (AMD EPYC, Intel Xeon).", "relaxation of the lowest candidates by B3LYP-D4 in C-PCM water, in PySCF, 7 runs (31 atoms): 79 to 1,037 s each on 16 vCPUs (AMD EPYC, Intel Xeon).", "vibrations by B3LYP-D4 in C-PCM water, in PySCF, 11 runs (31 atoms): 1,033 to 1,508 s each on 32 vCPUs (AMD EPYC, Intel Xeon).", "def2-TZVPD single points in PySCF, in four functionals in SMD water, and in ωB97M-V also in C-PCM and a vacuum, 11 runs (31 atoms): 1,042 to 1,382 s each on 8 vCPUs (AMD EPYC, Intel Xeon).", "search by a learned potential (OrbMol-v2) plus a model of solvation, 4 runs (13 to 17 atoms): 104 to 428 s each on 16 vCPUs (AMD EPYC, Intel Xeon).", "relaxation of the lowest candidates by B3LYP-D4 in C-PCM water, in PySCF (14 atoms): 283 s on 8 vCPUs (AMD EPYC).", "vibrations by B3LYP-D4 in C-PCM water, in PySCF, 4 runs (13 to 17 atoms): 157 to 213 s each on 16 vCPUs (AMD EPYC, Intel Xeon).", "relaxation of the lowest candidates by B3LYP-D4 in C-PCM water, in PySCF, 5 runs (8 to 17 atoms): 57 to 359 s each on 4 vCPUs (AMD EPYC, Intel Xeon).", "def2-TZVPD single points in PySCF, in four functionals in SMD water, and in ωB97M-V also in C-PCM and a vacuum, 6 runs (8 to 17 atoms): 118 to 300 s each on 4 vCPUs (AMD EPYC, Intel Xeon).", "search by a learned potential (OrbMol-v2) plus a model of solvation, 2 runs (8 to 9 atoms): 161 to 208 s each on 4 vCPUs (AMD EPYC).", "vibrations by B3LYP-D4 in C-PCM water, in PySCF, 2 runs (8 to 9 atoms): 62 to 79 s each on 4 vCPUs (AMD EPYC)."]}